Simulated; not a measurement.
{"formula": "Ba8AgAs5", "space_group": "I-4", "property": "spin–orbit splittings at the band edges", "method": {"name": "r²SCAN with spin–orbit coupling", "program": "dft", "known_error": "In our tests on 11 semiconductors with no atom heavier than tellurium, r²SCAN's split-off energies were typically 5% under the measured ones (in Carrier and Wei, arXiv:cond-mat/0403409), while its gaps are usually too narrow, and its spin splittings have had only one test against measurement (Sakano et al., arXiv:1205.3005)."}, "notes": ["The bands, and so the gap, were made self-consistent with spin–orbit coupling, with no atom moved.", "Coordinates of k are in the reciprocal axes of the conventional cell.", "The remaining notes are on the crystal's structure and ground state.", "The gap in r²SCAN+rVV10 is typically 20 to 30% too narrow, by our tests."], "values": {"r²SCAN_gap_without_the_coupling_eV": 1.2, "r²SCAN_gap_with_the_coupling_eV": 1.14, "valence_top_at": "near k = (0.27, 0.06, 0)", "conduction_bottom_at": "near k = (0.42, 0.33, 0.5)", "valence_spin_splitting_meV": 76, "conduction_spin_splitting_meV": 10}, "structure": {"cell": {"a": 9.985, "c": 9.905}, "sites": [["Ba", "8g", 0.0687, 0.1876, 0.3142], ["Ba", "8g", 0.0787, 0.3341, 0.9436], ["Ag", "2a", 0, 0, 0], ["As", "2c", 0, 0.5, 0.25], ["As", "8g", 0.1314, 0.254, 0.6269]], "relaxed_in": "r²SCAN+rVV10", "starting_structure": "a guess, made by putting other elements into another crystal's structure, and relaxing or resizing it with learned potentials"}, "ground_state": {"method": "r²SCAN+rVV10", "program": "dft", "energy_above_hull_meV_per_atom": 0, "magnetic_order": "none"}, "notes_on_the_results": {"notes": ["Without the coupling, neither edge is a threefold level that lies clear of the other bands, so no split-off energy is given.", "Spins at the valence edge: the band's two branches lie 76 meV apart. The edge lies 0.175 Å⁻¹ from Γ, where time reversal makes them meet, and 42 meV higher than the band there. The mean of the two branches is higher at the edge too, and without the coupling the edge already lies 0.33 Å⁻¹ from Γ. So it has been moved by something besides the splitting, and no linear coefficient describes it. Close to Γ the band's branches part by 2αk, with α of 0.29 eV Å across [0 0 1] and next to nothing along it, which doesn't count as the edge's.", "Spins at the conduction edge: the band's two branches lie 10 meV apart. The edge is a valley away from the k-points at which time reversal makes them meet, so it has no linear coefficient. Of such points the band comes nearest to the edge at the zone-boundary point k = (0.5, 0, 0.5), 14 meV higher, near which its branches part by 2αk, with α of 0.10 eV Å roughly along [1 0 3], under 0.05 roughly along [1 3 0], and next to nothing at right angles to both."]}, "run_times": {"this_property": ["r²SCAN single point, 2 runs (14 atoms): 11 s (3×3×3 k-mesh) and 21 s (96 k-points) on 4 vCPUs (AMD EPYC).", "r²SCAN single point with band energies, 2 runs (14 atoms, 3×3×3 k-mesh): 14 s (bands at 36 k-points) and 18 s (bands at 44 k-points) on 16 vCPUs (AMD EPYC).", "r²SCAN single point with band energies, 2 runs (14 atoms, 3×3×3 k-mesh, bands at 15 k-points): 25 to 27 s each on 4 vCPUs (AMD EPYC).", "r²SCAN+SOC single point with band energies (14 atoms, 3×3×3 k-mesh, with a search for the band edges over many further k-points): 73 s on 16 vCPUs (AMD EPYC).", "Together these used 34 vCPU-minutes."]}}